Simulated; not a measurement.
{"film": "NiSi", "face": "NiSi(111)", "precursor": "NiCl2", "co_reactants": ["SiH3CH3"], "about": "A calculated cycle of thermal atomic layer deposition (ALD), in growth on one face of the film itself, so it says nothing of nucleation on another material. Its values are calculated, and use a measurement only where they say so. The precursor and the process may never have been tried, and volatility wasn't calculated. * marks an adsorbed species, (g) a gas and (s) a solid. Formulas show which atoms are joined, and no multiple bonds.", "caveat": "In rev-vdW-DF2's tests of this slab with Cl, CO and an adatom, a finer k-mesh than the energies' moved an energy of adsorption by up to 0.01 eV (0.8%), a wider cell (where the site was the same) by 0.009 eV (0.7%), and more held layers by 0.03 eV (2.3%), where the percentages are of those energies' mean size.", "series": ["Thermal ALD on NiSi(111) with SiH3CH3, in which the metal's precursor changes", "Thermal ALD on NiSi(111) from NiCl2, in which the co-reactant changes", "Thermal ALD from NiCl2 and SiH3CH3, in which the film or its face changes"], "conditions": "NiCl2 at 10 Pa for 2 s, then SiH3CH3 at 100 Pa for 10 s, each followed by 5 s in vacuum. Single NiCl2 units are in equilibrium with larger molecules, which are taken to land as such units with no barrier.", "method": {"slab": "The slab was cut from the crystal at rev-vdW-DF2's lattice (a = 5.156, b = 3.364, c = 5.600 Å), and is 8.2 Å thick, with its lowest 57% of atoms held and Ni and Si outermost. In rev-vdW-DF2 it had the lowest surface energy, by only 1 to 3%, of 39 endings of 9 low-index faces that aren't polar, each in its smallest cell, at chemical potentials midway between those of the film's equilibria with its two neighbouring solids.", "dft": "Plane-wave PAW DFT in our DFT code. Each adsorbed fragment and each step was calculated alone on a slab about 11 to 14 Å wide. Learned potentials proposed poses and paths, and rev-vdW-DF2 gave the structures and the adsorbates' harmonic vibrations. r²SCAN+rVV10, optB88-vdW and RPBE are single points on those. optB88-vdW is close kin to rev-vdW-DF2, so their agreement shows little. RPBE has no dispersion, and can leave a molecule unbound on those structures, which acts as a false barrier to its landing, so its kinetics means little for bulky precursors.", "network": "The steps were listed by rule: the loss of each ligand, the scissions of small fragments, chosen transfers of H and of ligands, and the ways to volatile products. A step outside that list may be faster. A metal complex or silane that any of our cycles doses is taken only in the pose in which it lands, even where a step makes it on the face. Some have a form that is lower by 0.2 to about 2 eV, so such a step can be far too slow. No step here joins C* to C2*, which can matter. ", "rates": "Harmonic transition-state theory, on the adsorbates' own modes less a saddle's lowest, with those under 50 cm⁻¹ raised to that, and ideal gases with their full entropy. There's no tunnelling, and equivalent paths count once. Diffusion and a molecule's landing in its adsorbed state are assumed to have no barrier. An atom joins or leaves a solid, with no barrier, as a bare adatom. On a flat face a lone one usually lies well above the solid, so the last ligand may leave more easily at a real step or island. A metal atom can also do so with one of the face's O, as at a kink, and in a further run with one halogen. Either can give etching, which may or may not be real. Where DFT's layers of a compound film's own elements, or of Al or Zn, gather into islands, atoms also pass straight between those and the solids, which can speed etching as well as growth, though a step's values are a lone adatom's. Other atoms first have to leave theirs.", "simulation": "Our own mean-field rate equations, with 15 sites a nm² and nothing fitted to measurements, ran from the clean face for up to 100 cycles. Residues can go on building up for thousands, so even a growth that isn't marked as still changing may later fall, or stop. By-products never return, one with a metal, Si or B but no C or H leaves no faster than its vapour pressure in that functional allows (where it isn't also a reactant, and the calculated solids and 100 Pa of O2 can make it up; RPBE's is often many powers of ten above the others', and can give false etching), and the face keeps its structure. In a cycle, residues stay on top and block the face, and a solid that their chemical potentials favour is only noted. The precursor was also run by itself, on the steps that all its cycles on this face share, and once more with its metal's carbides, nitrides, oxides and phosphides free to grow and one atomic layer of the film within reach. Any carbon of its own can also become graphite, with no barrier, in a third such run, and in no other. In those three its own O, and its N except on a nitride, are crowded as its other fragments are. No other solid has a surface of its own, so the model can miss the growth of an oxide that ends a real window. The cycles ended sooner only where they repeated exactly, or were very slow to integrate. Any others are marked as still changing if their deposit varied by over 5% plus 0.005 atoms a nm² in the last 30, unless they swing. A swing's mean can depend on the time steps. The metal and each calculated compound of the film's two elements can grow, with no barrier to nucleation or to mixing, though a bare metal atom reaches a compound only through its pure solid, and one atomic layer of the earlier film can react in each cycle, or in the whole of a reactant's run by itself. Many windows rest on that depth. Si or B that nothing takes up stays adsorbed, so its dose limits itself by assumption. Bare foreign adatoms that are under 1e-20 a site name no solid, unless the face also holds islands of them, or bare carbon chains.", "crowding": "A fragment's binding weakens as in DFT's layers of it, or of one with the same two or more atoms other than H, and steeply beyond the densest, which a small cell can make too sharp for a large ligand. Any other, and NH3, is raised by the layer's spreading pressure times its van der Waals footprint, and if it's volatile by at most its binding. Any attraction in DFT's layers is left out, unless single atoms gather into islands. A gas with a calculated vapour pressure counts as volatile above 1e-4 Pa, a sharp switch that can itself start or stop the growth. Only this cycle's own layers lend their curves, so another cycle on this face may crowd the same fragment differently. A molecule that may lie on top of the layer takes almost no room, so one that evaporates slowly can pile up past a layer. A metal complex's saddle is raised as its reactants are, and any other by the mean of its two sides. There are no hydrogen bonds between unlike species, so NH3 and H2O are hindered too much. In 5678 of our rev-vdW-DF2 calculations of a fragment or a saddle in a layer of another, made after this rule was chosen, the mean rise was 0.52 eV, and 0.80 eV by this rule, whose mean error was 0.50 eV (77% of the rises' mean size). 40% of those layers were of O, CO, Cl or F, and 75% on pure metals. A full layer can jam, since a step's products need their whole size in it, which can give a false lack of growth. Growth can be very sensitive to those sizes: making one residue 7% smaller cut one cycle's a hundredfold, and giving fragments that differ only in H their own sizes, in place of one, moved some onsets by over 200 K, in several functionals alike. The model also assumes that H crowds only H, that bare metal atoms crowd only each other, that a co-reactant's own O, N, halogen, Si, B, Al or Zn species crowd only each other (but for O beside a halide or oxide precursor), and that all the rest crowd each other. In DFT's layers those groups do crowd each other. The assumption stands in for a real layer's defects and for reactions on top of it, so the groups' amounts can add up to more than a real face holds. One further run has a single group."}, "checks_against_measurements": ["This model missed our pass mark against published processes (70% of each outcome right, and temperatures within 50 K, better than guessing their median and 75% in order). So did an earlier version, whose cases guided its changes. It ran at its own doses, on flat faces, and is fitted to no case, but wasn't built blind to any. Growth counted, self-limited or not, at any temperature that the paper tried, unless one foreign solid stayed favoured. The figures are rev-vdW-DF2's. Its new cases are too few for a pass. Of 6 processes that grew the metal, it grew it in 3, but all of those are just old cases with one more dose. In 6 that grew an oxide or a nitride, it grew no metal, but nothing else either. For 7 precursors, its temperatures of decomposition were a mean 219 K from the published ones (42% of the absolute temperature; +162 K with its sign), or 120 K (23%; +40 K) if their carbon can become graphite, against 85 K for guessing their median. Many of the published ones are only upper bounds, and one is disputed. On the old cases, which are no test of the changes, it grew the metal in 19 of the 24 that did (RPBE in 4, and rev-vdW-DF2 in 2 if every adsorbate crowds every other), and wrongly in 3 of the 11 that didn't. It was off by 78 K (16%; +58 K) in 18 lowest reported temperatures of growth, against 47 K for guessing, and by 267 K (50%; +255 K) in 8 of decomposition, or 126 K (24%; +37 K) with graphite, against 86 K. Temperatures outside 50 to 650 °C count as those ends, and without graphite 9 of the 15 precursors didn't decompose below 650 °C. Most of the processes that grew the metal burn the ligands of Ru, Rh or Ir, and none confirms the model's growth from a chloride, or of a silicide or an aluminide.", "Against the tabulated enthalpies of 26 whole reactions of 12 precursors (halides, carbonyls and RuO₄), for each molecule of precursor, the mean absolute error was 1.57 eV (47% of the mean size) in rev-vdW-DF2, 1.59 (47%) in r²SCAN+rVV10, 1.94 (57%) in optB88-vdW and 1.76 (52%) in RPBE. Every one was too far uphill in every method, so the methods' spread doesn't show this error. VASP repeated three of them in all but RPBE, and was a further 0.05 to 0.36 eV uphill (2% to 13% of the error). In rev-vdW-DF2, 93 differences between them of over 0.3 eV (5.1 on average) were 15% off, and 95% had the right sign. So rev-vdW-DF2 missed our pass mark (0.5 eV and 15%). For 3 that burn two precursors' ligands, the mean absolute error was 5.53 eV (8.9% of the mean size) in rev-vdW-DF2, 4.46 (7.1%) in r²SCAN+rVV10, 5.67 (9.1%) in optB88-vdW and 4.88 (7.8%) in RPBE. So rev-vdW-DF2 missed our pass mark (the same).", "Against 15 barriers of small molecules on Ru, Rh, Ir and NiAl, derived from measurements (three are those of functionals that match molecular beams, one of them RPBE), the mean absolute error was 0.41 eV (46% of the mean size) in rev-vdW-DF2, 0.50 (55%) in r²SCAN+rVV10, 0.35 (39%) in optB88-vdW and 0.16 (18%) in RPBE. On average rev-vdW-DF2 put the 7 from the gas 0.56 eV (77%) too low, the 5 splittings on the surface 0.29 eV (31%) too low and the 3 recombinations 0.28 eV (22%) too high. In rev-vdW-DF2, 29 differences between them of over 0.2 eV (0.87 on average) were 58% off, and 86% had the right sign. So rev-vdW-DF2 missed our pass mark (0.2 eV and 25%, with differences under 50% off and 85% right in sign). RPBE met it. Trends between faces are barely tested. No measured case had a halogen, a precursor or a large ligand, or was on Mo or a silicide.", "Against 9 binding energies of H, O and small molecules on Ru, Rh and Ir, derived from measurements, the mean absolute error was 0.33 eV (29% of the mean size) in rev-vdW-DF2, 0.49 (43%) in r²SCAN+rVV10, 0.33 (29%) in optB88-vdW and 0.29 (25%) in RPBE. In rev-vdW-DF2, all of them were too strong. RPBE's error is mostly that of NH₃ and two alkanes, which it binds too weakly or not at all. In rev-vdW-DF2, 7 differences between them of over 0.2 eV (0.61 on average) were 25% off, and 100% had the right sign. So rev-vdW-DF2 missed our pass mark (0.2 eV and 25%, with differences under 50% off and 85% right in sign). Trends between faces are barely tested. No measured case had a halogen, a precursor or a large ligand, or was on Mo or a compound."], "this_network": {"fragments": 46, "steps": {"with a saddle": 69, "with an estimated top": 1, "dropped, since a fragment of theirs falls apart by itself": 1}, "layers": 12}, "how_steps_are_given": "Each functional's list is the reaction energy and the barrier (electronic, in eV), and log10 of the rate constant per second at 200, 300 and 400 °C. All are for the bare face, and count from reactants that lie apart, so crowding changes them. A rate is the constant times each reactant's coverage, and a landing's is for one site at its dose's pressure. The bonds and the prefactor are rev-vdW-DF2's, and the prefactor goes with the electronic barrier at 300 °C. The lists of fastest steps rank only scissions, chosen transfers and desorption, and not additions or most other reverse steps, which may be faster.", "cycle": {"simulation": "rev-vdW-DF2's at 175 °C", "outcome": "self-limited growth, off the film's composition, with solid C favoured", "its last cycle's balance for each Ni atom, to two figures, without traces but with side reactions, which an endless supply of gas can make huge": "0.6 [NiCl2]2(g) + 0.32 SiH3CH3(g) → Ni(s) + 0.2 NiCl2(g) + 0.32 SiCl3CH3(g) + 0.054 Cl2(g) + 0.94 HCl(g)", "doubt": "For its gases to leave at 175 °C, the model's crowding has to weaken their binding: NiCl2's by at least 2.5 eV. On a real face they may stay, or react in another way.", "route": "One closed route along that cycle's net flows, for one unit of Ni. Others run beside it, so its net reaction needn't be the balance.", "net": {"reaction": "1/2 [NiCl2]2(g) + 1/3 SiH3CH3(g) → Ni(s) + 1/3 SiCl3CH3(g) + HCl(g)", "electronic energy, and free energy at 200, 300 and 400 °C with each gas at 1 bar, in eV": {"rev-vdW-DF2": [-1.76, -1.87, -1.89, -1.91], "r²SCAN+rVV10": [-1.43, -1.54, -1.56, -1.58], "optB88-vdW": [-1.65, -1.75, -1.77, -1.8], "RPBE": [-1.39, -1.5, -1.52, -1.54]}, "agreement": "The functionals agree on the sign at 300 °C, where they differ by up to 0.37 eV, or 22% of its mean size.", "by_other_methods": {"about": "Enthalpy at 298 K, partly from measurement. The gases and the solid's free atoms are in each method, in Gaussians, with rev-vdW-DF2's vibrations. The atoms condense by their elements' measured enthalpies of sublimation (CRC Handbook, 2000), and a compound forms from its elements in rev-vdW-DF2. It has no spin–orbit coupling, whose lowering of a heavy atom would put deposition further downhill. No rate or simulation uses it. Against the tabulated enthalpies of 12 reductions of gaseous halides and oxides by H₂, the mean absolute error was 0.46 eV (20% of the mean size) in ωB97M-V, 0.55 (23%) in ωB97M(2) and 0.35 (15%) in CCSD(T). So ωB97M-V missed our pass mark (0.5 eV and 15%). On the 26 reactions by which the slabs' methods were checked, the mean absolute error was 0.72 eV (21% of the mean size) in ωB97M-V, 0.85 (25%) in ωB97M(2) and 0.32 (9.4%) in CCSD(T). On the 3 that burn ligands, the mean absolute error was 1.68 eV (2.7% of the mean size) in ωB97M-V, 1.68 (2.7%) in ωB97M(2) and 0.32 (2.1%) in CCSD(T) (on the 1 that gave a value). No scored case had Rh or Ir. The double hybrid ωB97M(2) can break down on Ni and Co complexes: it gives 4.0 eV for Ni(CO)4 → Ni + 4 CO, over twice CCSD(T)'s 1.9. No scored case had Co.", "enthalpy_at_25_°C_eV": {"ωB97M-V": -1.47, "ωB97M(2)": -1.24}}}, "doses": [{"dose": "NiCl2", "sum": "1/2 [NiCl2]2(g) + NiCl* + 1/3 SiCH3* → Ni(s) + NiCl2* + 1/3 SiCl3CH3(g)", "steps": [{"step": "[NiCl2]2(g) → 2 NiCl2*", "times": "1/2", "rev-vdW-DF2": [-7.21, 0.0, 3.5, 2.4, 1.1], "r²SCAN+rVV10": [0.0], "optB88-vdW": [-7.01, 0.0, 3.4, 2.2, 0.9], "RPBE": [-5.23, 0.0, 0.0, -1.1, -2.0]}, {"step": "NiCl* → Ni* + Cl*", "rev-vdW-DF2": [-0.16, 0.71, 5.0, 6.3, 7.2], "r²SCAN+rVV10": [-0.16, 0.83, 3.7, 5.3, 6.3], "optB88-vdW": [-0.19, 0.61, 6.0, 7.2, 8.0], "RPBE": [-0.22, 0.57, 6.5, 7.5, 8.3], "bonds_at_the_saddle": "Ni–Cl 3.47 Å", "log10_prefactor": 12.6}, {"step": "SiCH3* + Cl* → SiClCH3*", "times": "1/3", "rev-vdW-DF2": [0.85, 1.14, 0.4, 2.5, 4.0], "r²SCAN+rVV10": [1.07, 1.28, -1.1, 1.3, 3.0], "optB88-vdW": [0.74, 1.1, 0.9, 2.9, 4.3], "RPBE": [0.78, 1.23, -0.6, 1.7, 3.3], "bonds_at_the_saddle": "Si–Cl 2.47 Å", "log10_prefactor": 12.6}, {"step": "SiClCH3* + Cl* → SiCl2CH3*", "times": "1/3", "rev-vdW-DF2": [0.52, 0.77, 4.7, 6.1, 7.1], "r²SCAN+rVV10": [0.61, 0.85, 3.8, 5.4, 6.5], "optB88-vdW": [0.47, 0.79, 4.5, 5.9, 7.0], "RPBE": [0.49, 0.89, 3.4, 5.0, 6.2], "bonds_at_the_saddle": "Si–Cl 2.98 Å", "log10_prefactor": 12.8}, {"step": "SiCl2CH3* + Cl* → SiCl3CH3*", "times": "1/3", "rev-vdW-DF2": [1.36, 1.96, -8.3, -4.7, -2.2], "r²SCAN+rVV10": [1.51, 2.17, -10.6, -6.6, -3.8], "optB88-vdW": [1.36, 1.99, -8.7, -5.0, -2.4], "RPBE": [1.11, 2.04, -9.2, -5.4, -2.8], "bonds_at_the_saddle": "Si–Cl 2.21 Å", "log10_prefactor": 12.5}, {"step": "SiCl3CH3* → SiCl3CH3(g)", "times": "1/3", "rev-vdW-DF2": [0.45, 0.45, 11.9, 12.6, 13.0], "r²SCAN+rVV10": [0.47, 0.47, 11.7, 12.3, 12.8], "optB88-vdW": [0.56, 0.56, 10.8, 11.6, 12.2], "RPBE": [-0.21, 0.0, 13.0, 13.1, 13.1], "log10_prefactor": 16.5}, {"step": "Ni* → Ni(s)", "reaction_energy_eV": {"rev-vdW-DF2": 0.51, "r²SCAN+rVV10": 0.51, "optB88-vdW": 0.49, "RPBE": 0.59}}]}, {"dose": "SiH3CH3", "sum": "NiCl2* + 1/3 SiH3CH3(g) → NiCl* + 1/3 SiCH3* + HCl(g)", "steps": [{"step": "SiH3CH3(g) → SiH3CH3*", "times": "1/3", "rev-vdW-DF2": [-0.38, 0.0, 5.1, 5.0, 5.0], "r²SCAN+rVV10": [-0.42, 0.0, 5.1, 5.0, 5.0], "optB88-vdW": [-0.42, 0.0, 5.1, 5.0, 5.0], "RPBE": [0.15, 0.15, 1.3, 1.8, 2.2]}, {"step": "SiH3CH3* → SiH2CH3* + H*", "times": "1/3", "rev-vdW-DF2": [-1.2, 0.18, 9.9, 10.2, 10.4], "r²SCAN+rVV10": [-1.39, 0.12, 10.5, 10.7, 10.9], "optB88-vdW": [-1.19, 0.28, 8.8, 9.3, 9.6], "RPBE": [-1.16, 0.33, 8.3, 8.9, 9.3], "bonds_at_the_saddle": "Si–H 1.78 Å", "log10_prefactor": 11.8}, {"step": "SiH2CH3* → SiHCH3* + H*", "times": "1/3", "rev-vdW-DF2": [-0.46, 0.4, 8.7, 9.4, 9.9], "r²SCAN+rVV10": [0.31, 9.7, 10.2, 10.6], "optB88-vdW": [-0.41, 0.54, 7.3, 8.2, 8.9], "RPBE": [-0.43, 0.47, 8.0, 8.8, 9.4], "bonds_at_the_saddle": "Si–H 2.17 Å", "log10_prefactor": 12.9}, {"step": "SiHCH3* → SiCH3* + H*", "times": "1/3", "rev-vdW-DF2": [-0.91, 0.32, 9.9, 10.4, 10.8], "r²SCAN+rVV10": [-1.14, 0.23, 10.7, 11.1, 11.4], "optB88-vdW": [-0.8, 0.47, 8.2, 9.1, 9.6], "RPBE": [-0.86, 0.33, 9.7, 10.3, 10.7], "bonds_at_the_saddle": "Si–H 1.85 Å", "log10_prefactor": 13.2}, {"step": "NiCl2* + H* → NiCl* + HCl*", "note": "Its top is the highest of several saddles.", "rev-vdW-DF2": [1.14, 1.18, 1.5, 5.0], "r²SCAN+rVV10": [1.37, 1.37, -0.5, 1.9], "optB88-vdW": [1.16, 1.21, 1.2, 3.3, 4.8], "RPBE": [0.94, 1.08, 2.6, 4.4, 5.8], "bonds_at_the_saddle": "Ni–Cl 2.37 Å, Cl–H 1.49 Å", "log10_prefactor": 14.0}, {"step": "HCl* → HCl(g)", "rev-vdW-DF2": [0.28, 0.28, 11.5, 11.9, 12.1], "r²SCAN+rVV10": [0.29, 0.29, 11.3, 11.7, 12.0], "optB88-vdW": [0.31, 0.31, 11.2, 11.6, 11.9], "RPBE": [-0.04, 0.0, 13.0, 13.1, 13.1], "log10_prefactor": 14.3}]}]}, "competing_reactions": {"fastest_steps_of_each_reactant_and_ligand": {"NiCl2*": [{"step": "NiCl2* → NiCl* + Cl*, with no saddle by assumption", "note": "Many starts of NiCl2* fell apart as they relaxed on the learned potential PET-MAD, so the simulation lets it split and rejoin with no saddle, beside any path that has one. DFT didn't test that.", "reaction_energy_eV": {"rev-vdW-DF2": -0.75, "r²SCAN+rVV10": -0.78, "optB88-vdW": -0.76, "RPBE": -0.87}}, {"step": "NiCl2* → NiCl* + Cl*", "rev-vdW-DF2": [-0.75, 0.2, 10.4, 10.8, 11.1], "r²SCAN+rVV10": [-0.78, 0.25, 9.9, 10.4, 10.7], "optB88-vdW": [-0.76, 0.21, 10.3, 10.7, 11.0], "RPBE": [-0.87, 0.18, 10.6, 11.0, 11.2], "bonds_at_the_saddle": "Ni–Cl 2.62 Å", "log10_prefactor": 12.6}, {"step": "NiCl2* + SiH3* → NiCl* + SiH3Cl*", "note": "In DFT further bonds parted beyond its top.", "rev-vdW-DF2": [7.3, 8.5, 9.1], "r²SCAN+rVV10": [0.74, 0.74, 5.6, 7.1, 8.2], "optB88-vdW": [0.54, 0.54, 7.8, 8.6, 9.0], "RPBE": [0.4, 0.44, 7.6, 8.3, 8.8], "bonds_at_the_saddle": "Ni–Cl 2.27 Å, Cl–Si 2.77 Å", "log10_prefactor": 13.6}, {"step": "NiCl2* → NiCl2(g)", "rev-vdW-DF2": [4.15, 4.15, -26.4, -18.8, -13.5], "r²SCAN+rVV10": [4.05, 4.05, -25.4, -18.0, -12.8], "optB88-vdW": [4.03, 4.03, -25.1, -17.8, -12.7], "RPBE": [2.95, 2.95, -13.6, -8.3, -4.6], "log10_prefactor": 17.6}], "SiH3CH3*": [{"step": "SiH3CH3* → SiH3CH3(g)", "rev-vdW-DF2": [0.38, 0.38, 11.1, 11.7, 12.0], "r²SCAN+rVV10": [0.42, 0.42, 10.7, 11.3, 11.7], "optB88-vdW": [0.42, 0.42, 10.7, 11.3, 11.8], "RPBE": [-0.15, 0.0, 13.0, 13.1, 13.1], "log10_prefactor": 15.0}, {"step": "SiH3CH3* → SiH2CH3* + H*", "values": "as above"}, {"step": "SiH3CH3* → SiH3* + CH3*", "rev-vdW-DF2": [-1.2, -2.2, 0.2, 1.9], "r²SCAN+rVV10": [-1.39, 1.28, -1.9, 0.5, 2.1], "optB88-vdW": [-1.2, 1.41, -3.3, -0.7, 1.1], "RPBE": [-1.14, 1.51, -4.4, -1.6, 0.3], "bonds_at_the_saddle": "C–Si 2.21 Å", "log10_prefactor": 11.7}]}, "the_precursor_alone": {"about": "One dose and purge of the precursor on the clean face at 400 °C, in rev-vdW-DF2's simulation.", "gases_given_off_less_taken_up_per_nm2": {"NiCl2(g)": -32, "Cl2(g)": 17, "SiCl4(g)": 6.2, "[NiCl2]2(g)": -0.13, "SiCl2(g)": 0.024}, "left_on_each_nm2": {"Ni*": 7.8, "NiCl2*": 0.92}, "doubt": "For its gases to leave at 400 °C, the model's crowding has to weaken their binding: Cl2's by at least 2.6 eV. On a real face they may stay, or react in another way.", "one_of_its_routes": "NiCl2(g) → Ni* + Cl2(g)", "steps": [{"step": "NiCl2(g) → NiCl2*", "rev-vdW-DF2": [-4.15, 0.0, 3.4, 3.8, 3.8], "r²SCAN+rVV10": [-4.05, 0.0, 3.2, 3.8, 3.8], "optB88-vdW": [-4.03, 0.0, 3.5, 3.8, 3.8], "RPBE": [-2.95, 0.0, 3.9, 3.8, 3.8]}, {"step": "NiCl2* → NiCl* + Cl*, with no saddle by assumption", "values": "as above"}, {"step": "NiCl* → Ni* + Cl*", "values": "as above"}, {"step": "2 Cl* → Cl2(g)", "note": "No minimum was found for Cl2*, whose pieces stand for it.", "rev-vdW-DF2": [4.84, 4.84, -35.6, -26.7, -20.6], "r²SCAN+rVV10": [5.34, 5.34, -40.9, -31.1, -24.3], "optB88-vdW": [4.91, 4.91, -36.3, -27.3, -21.0], "RPBE": [4.3, 4.3, -29.9, -22.0, -16.5], "log10_prefactor": 15.8}]}, "by_thermodynamics": {"about": "Each reactant's most favourable overall reaction by itself or with the film, whatever its rate, among the calculated solids and this network's gases, by rev-vdW-DF2's free energy at 300 °C.", "NiCl2": {"reaction": "2 NiSi(s) + NiCl2(g) → 3/2 Ni2Si(s) + 1/2 SiCl4(g)", "electronic energy, and free energy at 200, 300 and 400 °C with each gas at 1 bar, in eV": {"rev-vdW-DF2": [-3.32, -2.82, -2.72, -2.62], "r²SCAN+rVV10": [-3.12, -2.62, -2.52, -2.42], "optB88-vdW": [-3.21, -2.71, -2.61, -2.51], "RPBE": [-2.79, -2.29, -2.2, -2.1]}, "agreement": "The functionals agree on the sign at 300 °C, where they differ by up to 0.52 eV, or 21% of its mean size."}, "SiH3CH3": {"reaction": "SiH3CH3(g) → SiC(s) + 3 H2(g)", "electronic energy, and free energy at 200, 300 and 400 °C with each gas at 1 bar, in eV": {"rev-vdW-DF2": [-0.01, -1.2, -1.38, -1.57], "r²SCAN+rVV10": [0.08, -1.11, -1.29, -1.48], "optB88-vdW": [0.03, -1.17, -1.35, -1.53], "RPBE": [0.6, -0.59, -0.77, -0.96]}, "agreement": "The functionals agree on the sign at 300 °C, where they differ by up to 0.61 eV, or 51% of its mean size."}}, "decomposition_in_the_gas": {"method": "Single points in Gaussian bases in our DFT code, on PBE0-D3(BJ) structures, for the single steps that a search with the learned potential OrbMol-v2 found likeliest. Saddles have transition-state theory's rates, and bonds that break without one a ceiling, from rejoining at every collision. The rates are for 10 Pa of the vapour in 100 Pa of N2, and are forward ones alone, so less is lost where the products rejoin. Surfaces, chains and routes of several steps aren't counted, and can be far faster. Against 5 measured rates of silanes' and aluminium alkyls' eliminations at high pressure, the rates were off by a mean factor of 18.1 in ωB97M-V, 19.8 in PBE0-D3(BJ) and 86.0 in r²SCAN-D4. As free-energy barriers, in ωB97M-V, 8 differences between them of over 0.2 eV (0.68 on average) were 29% off, and 100% had the right sign. So ωB97M-V missed our pass mark (tenfold, with differences under 50% off and 85% right in sign). No transition metal's rate was checked, nor the slowing at low pressure. These rates aren't in the simulation.", "NiCl2": {"fastest_at_400_°C": "NiCl2 → NiCl + Cl", "doubts": ["These are the rates of the route through single NiCl2 alone, and neither the vapour's rate nor a ceiling on it: at 300 °C it's mostly oligomers, which may decompose far faster by themselves."], "log10 of the calculated channels' forward rate per second at 200, 300 and 400 °C": {"ωB97M-V": [-29.8, -21.9, -16.8], "PBE0-D3(BJ)": [-31.4, -23.2, -17.9], "r²SCAN-D4": [-35.1, -26.2, -20.6], "ωB97M(2)": [-28.6, -20.9, -16.0], "CCSD(T)": [-32.5, -24.1, -18.7]}, "notes_on_the_results": {"doubts": ["The splitting of Ni2Cl4 isn't counted as decomposition. In ωB97M-V, under 0.1% of the formula units in 10 Pa are single NiCl2 at 100 °C, and 96.7% at 400 °C. The total lacks their reactions with each other, and the oligomers' own channels."]}}, "SiH3CH3": {"fastest_at_400_°C": "SiH3CH3 → SiHCH3 + H2", "doubts": ["This molecule is one of the check's. At 915 °C and high pressure, ωB97M-V's rate for single molecules is 1.8 times too slow."], "log10 of the calculated channels' forward rate per second at 200, 300 and 400 °C": {"ωB97M-V": [-14.1, -9.2, -5.7], "PBE0-D3(BJ)": [-12.9, -8.2, -4.9], "r²SCAN-D4": [-12.6, -7.9, -4.7], "ωB97M(2)": [-15.1, -10.0, -6.4], "CCSD(T)": [-14.6, -9.5, -6.0]}}}}, "simulated_growth": {"about": "Simulated every 25 °C. Growth is the metal's atoms a nm² in the last cycle, and counts from 0.15. It's unlimited, as in chemical vapour deposition, if it's over 30 or if a dose of the precursor by itself still deposits over a quarter as much after 200 to 1,900 s of it, on the shared steps, which lack any traps or routes that this cycle's add. That deposit may then still be changing, by tenfold or more. What one reactant deposits otherwise is named at about that share, and etching is a net loss of the metal. Such rates assume an endless supply of gas. Self-limited growth needn't be saturated, since the cycle may clear the residues that stop a reactant by itself. A window is where growth is self-limited, the metal's share of the deposit is within 9 at.% of the film's, the precursor doesn't go on depositing with its residues, and no foreign solid is named. One is named only if it's favoured at the end of every dose (in unlimited growth, of the precursor's), among the elements and the incomplete set of compounds, nearly all binary, that were calculated. The face also has to hold over one atom a nm² of each of its foreign elements, even if only in whole ligands, so a solid may be favoured within a window too. Of several, the one that gains most for each of its atoms is named, though another may be more stable. All four functionals put every checked deposition from a halide, a carbonyl or RuO4 too far uphill, by about half of its enthalpy's mean size, so a lack of growth, or etching, may be false even where they agree.", "doubt": "For this halide the functionals may err downhill. rev-vdW-DF2's enthalpy of NiCl2(g) → Ni(s) + Cl2(g) at 25 °C is 0.29 eV, 63% under CCSD(T)'s 0.78 (which uses the metal's measured sublimation), and optB88-vdW's is near it. So their growth, above all by the precursor alone, may be false or begin too cold. Any metal from the precursor by itself grows at this compound face's rates, though it would soon cover the face, so such growth may be false. In rev-vdW-DF2 NiCl2's dose is over 10,000 times its vapour pressure at 50 to 275 °C, so it would probably just condense there. The model doesn't let it, so any growth there may be false. In rev-vdW-DF2 at 350 to 400 °C a dose converts or removes nearly all of the main solid in the one layer within reach, so with a deeper reach it might go on.", "rev-vdW-DF2": {"outcomes": {"50 to 75 °C": "no growth of NiSi, with solid NiCl2 favoured", "100 to 225 °C": "self-limited growth, off the film's composition, with solid C favoured", "275 to 300 °C": "unlimited growth, off the film's composition, with solid NiCl2 favoured", "325 °C": "unlimited growth, off the film's composition", "350 °C": "unlimited growth, with solid C favoured; a dose converts or removes nearly all of the main solid within reach, so the amounts may depend on that assumed depth", "375 to 650 °C": "unlimited growth, off the film's composition, with solid C favoured; a dose converts or removes nearly all of the main solid within reach, so the amounts may depend on that assumed depth"}, "°C": [100, 150, 200, 250, 300, 350, 400], "Ni in a cycle": [0.37, 1.1, 7.5, 13, 17, 26, 46], "Si in a cycle": [0, 0, 0.0064, 0.029, 0.45, 18, 93], "Ni from the precursor alone": [0.026, 0.023, 0.59, 3.0, 6.7, 11, 16], "at_75_°C_where_the_cycles_give_no_growth": {"left_on_each_nm2": {"Ni*": 6.5, "NiCl2*": 5.0, "H*": 2.6}}}, "r²SCAN+rVV10": {"outcomes": {"50 to 125 °C": "no growth of NiSi, with solid NiCl2 favoured", "150 °C": "no growth of NiSi, with solid C favoured", "175 to 325 °C": "self-limited growth, off the film's composition, with solid C favoured", "350 °C": "self-limited growth, off the film's composition, with solid C favoured; a dose converts or removes nearly all of the main solid within reach, so the amounts may depend on that assumed depth", "375 °C": "self-limited growth, with solid C favoured; a dose converts or removes nearly all of the main solid within reach, so the amounts may depend on that assumed depth", "400 to 450 °C": "self-limited growth, off the film's composition, with solid C favoured; a dose converts or removes nearly all of the main solid within reach, so the amounts may depend on that assumed depth", "475 to 650 °C": "unlimited growth, off the film's composition, with solid C favoured; a dose converts or removes nearly all of the main solid within reach, so the amounts may depend on that assumed depth"}, "°C": [100, 150, 200, 250, 300, 350, 400], "Ni in a cycle": [0, 0.15, 3.2, 8.9, 8.5, 11, 17], "Si in a cycle": [0, 0, 0, 0.027, 0.33, 6.5, 34], "Ni from the precursor alone": [0, 0, 0, -0.012, 0.0057, 0, 0], "at_150_°C_where_the_cycles_give_no_growth": {"left_on_each_nm2": {"Ni*": 7.8, "NiCl2*": 4.4, "H*": 2.6, "SiCl3*": 1.7}, "most_limiting_step": "NiCl2* + H* → NiCl* + HCl*, in the dose and purge of SiH3CH3. Its barrier on the bare face is 1.37 eV. Made ten times faster both ways, it raises the growth a few cycles later from 0.15 to 0.46, the most of 11 tried that pile up no residue. Over the last 20 of 200 more cycles the mean growth is 0.52 with that haste, and 0.16 without."}}, "optB88-vdW": {"°C": [100, 150, 200, 250, 300, 350, 400], "Ni in a cycle": [0.035, 0.3, 10, 11, 11, 28], "Si in a cycle": [0, 0, 0, 0.016, 0.096, 49], "Ni from the precursor alone": [0, 0.0091, 0.068, 0.3, 0.74, 2.3], "still_changing_in_the_last_cycle": "100 °C", "at_125_°C_where_the_cycles_give_no_growth": {"left_on_each_nm2": {"Ni*": 6.9, "NiCl2*": 4.5, "SiCl3*": 2.0, "SiCl2CH3*": 1.2}, "most_limiting_step": "SiH3CH3* → SiH2CH3* + H*, in the dose and purge of SiH3CH3. Its barrier on the bare face is 0.28 eV. Made ten times faster both ways, it raises the growth a few cycles later from 0.13 to 0.35, the most of 9 tried that pile up no residue. Over the last 20 of 200 more cycles the mean growth is 0.4 with that haste, and 0.15 without."}}, "RPBE": {"outcomes": {"50 to 175 °C": "no growth of NiSi", "200 to 250 °C": "no growth of NiSi, with solid C favoured", "275 to 325 °C": "self-limited growth, off the film's composition, with solid C favoured", "350 to 400 °C": "self-limited growth, off the film's composition", "425 °C": "self-limited growth, off the film's composition; a dose converts or removes nearly all of the main solid within reach, so the amounts may depend on that assumed depth", "450 to 525 °C": "self-limited growth, off the film's composition, with solid C favoured; a dose converts or removes nearly all of the main solid within reach, so the amounts may depend on that assumed depth", "550 to 650 °C": "self-limited growth, off the film's composition; a dose converts or removes nearly all of the main solid within reach, so the amounts may depend on that assumed depth"}, "°C": [100, 150, 200, 250, 300, 350, 400], "Ni in a cycle": [0, 0, 0.031, 0.097, 0.17, 0.73, 2.0], "Si in a cycle": [0, 0, 0, 0, 0.037, 0.28, 0.85], "Ni from the precursor alone": [0, -0.022, -0.045, -0.03, 0, 0, 0], "still_changing_in_the_last_cycle": "175 to 225 °C", "at_250_°C_where_the_cycles_give_no_growth": {"left_on_each_nm2": {"Ni*": 7.8, "NiCl*": 4.7, "SiCH3*": 2.2, "SiCl2CH3*": 0.92}, "most_limiting_step": "SiH3CH3* → SiH2CH3* + H*, in the dose and purge of SiH3CH3. Its barrier on the bare face is 0.33 eV. Made ten times faster both ways, it raises the growth a few cycles later from 0.097 to 0.78, the most of 9 tried that pile up no residue. Over the last 20 of 200 more cycles the mean growth is 0.78 with that haste, and 0.097 without."}}, "rev-vdW-DF2, if every adsorbate crowds every other": {"50 to 150 °C": "no growth of NiSi, with solid NiCl2 favoured", "175 °C": "no growth of NiSi", "200 to 300 °C": "unlimited growth, off the film's composition, with solid NiCl2 favoured", "325 to 650 °C": "unlimited growth, off the film's composition"}, "rev-vdW-DF2, if a metal atom can join or leave the film with one halogen, as at a kink": {"50 to 75 °C": "no growth of NiSi, with solid NiCl2 favoured", "100 to 225 °C": "self-limited growth, off the film's composition, with solid C favoured", "250 °C": "self-limited growth, off the film's composition", "275 to 300 °C": "unlimited growth, off the film's composition, with solid NiCl2 favoured", "325 °C": "unlimited growth, off the film's composition", "350 °C": "unlimited growth, with solid C favoured; a dose converts or removes nearly all of the main solid within reach, so the amounts may depend on that assumed depth", "375 to 650 °C": "unlimited growth, off the film's composition, with solid C favoured; a dose converts or removes nearly all of the main solid within reach, so the amounts may depend on that assumed depth"}}, "one_simulated_cycle": {"about": "Cycle 100 of rev-vdW-DF2's simulation at 175 °C, on each nm². Only the largest amounts are given.", "doses": [{"dose": "NiCl2", "gases_given_off_less_taken_up": {"NiCl2(g)": 0.47, "SiCl3CH3(g)": 0.24, "Cl2(g)": 0.13, "HCl(g)": 0.026}, "left_after_its_purge": {"Ni*": 7.8, "NiCl2*": 4.5, "SiCl2CH3*": 3.1}, "change_in_solids": {"Ni(s)": 2.4}}, {"dose": "SiH3CH3", "gases_given_off_less_taken_up": {"HCl(g)": 2.2, "SiH3CH3(g)": -0.73, "SiCl3CH3(g)": 0.49}, "left_after_its_purge": {"Ni*": 7.8, "NiCl*": 3.5, "SiCl2CH3*": 2.9, "NiCl2*": 0.99, "SiCH3*": 0.35}, "change_in_solids": {"Ni(s)": -0.066}}]}, "simulated_window_up_to_400_°C": {"rev-vdW-DF2": "none", "r²SCAN+rVV10": "none", "optB88-vdW": "none", "RPBE": "none", "agreement": "No functional has one.", "rev-vdW-DF2, if every adsorbate crowds every other": "none", "rev-vdW-DF2, if a metal atom can join or leave the film with one halogen, as at a kink": "none", "self-limited growth, without the window's other conditions": {"rev-vdW-DF2": "100 to 250 °C", "r²SCAN+rVV10": "175 to 400 °C", "optB88-vdW": "150 to 400 °C", "RPBE": "275 to 400 °C"}}}